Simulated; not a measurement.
{"formula": "BaTa2Nb2O6", "space_group": "P4/mmm", "property": "relaxed structure and formation energy", "method": {"name": "r²SCAN", "program": "dft", "known_error": "On oxides and halides in our tests, it missed measured formation enthalpies by 0.07 eV per atom and volumes by 1% on average. Its competing phases and elements may have used one too. Put on one zero, their energies agreed within 0.13 meV per atom in nine of ten, but about one magnetic run in fifty ended in another state."}, "notes": ["A learned potential took the relaxation's first steps, and DFT finished it. No distortion of lower symmetry was looked for, except any that an order of spins or orbitals brings, so the crystal may be unstable against one.", "The values with spin–orbit coupling rest on a further run, with no atom moved. All the others leave it out.", "The hull is built from a list of measured and predicted phases of these elements, in the same method. Most of those were relaxed by a learned potential and then loosely by DFT, which in a few left the potential's cell as it was.", "In our tests the cohesive energies of 22 transition metals missed by 0.4 eV per atom on average, and a compound carries its elements' errors in proportion.", "The states at the Fermi level are averaged over about 0.1 eV.", "A label such as O1 counts that element's sites, in the structure's order.", "The formation energy is relative to bcc Ba, bcc Ta, bcc Nb and O₂ molecules.", "Our list of phases has no other structure of this formula, so none was compared."], "structure": {"cell": {"a": 4.177, "c": 8.211}, "sites": [["Ba", "1a", 0, 0, 0], ["Ta", "2h", 0.5, 0.5, 0.2539], ["Nb", "2e", 0, 0.5, 0.5], ["O", "1b", 0, 0, 0.5], ["O", "1c", 0.5, 0.5, 0], ["O", "4i", 0, 0.5, 0.2397]], "relaxed_in": "r²SCAN", "before_relaxation": {"source": "a calculated one, made by putting other elements into a structure from the Materials Project or the Crystallography Open Database and relaxing it with the learned potential PET-OMat", "space_group": "P4/mmm", "cell": {"a": 4.218, "c": 8.292}, "sites": [["Ba", "1a", 0, 0, 0], ["Ta", "2h", 0.5, 0.5, 0.2523], ["Nb", "2e", 0, 0.5, 0.5], ["O", "1b", 0, 0, 0.5], ["O", "1c", 0.5, 0.5, 0], ["O", "4i", 0, 0.5, 0.2391]]}}, "values": {"formation_energy_eV_per_atom": -2.676, "energy_above_hull_meV_per_atom": 10, "cohesive_energy_eV_per_atom": 7.03, "band_gap_eV": 0.0, "states_at_fermi_level_per_eV_per_atom": 0.18, "unenhanced_sommerfeld_coefficient_mJ_per_K2_per_mol_of_atoms": 0.42, "density_g_per_cm3": 9.05, "volume_Å3_per_atom": 13.02, "magnetic_order": "none", "formation_energy_with_spin_orbit_eV_per_atom": -2.675, "band_gap_with_spin_orbit_eV": 0.0, "states_at_fermi_level_with_spin_orbit_per_eV_per_atom": 0.17, "dimensions_of_bonding": 3, "is_polar": false, "nearest_neighbours_Å": {"Ta–O": 2.08, "Nb–O": 2.09, "Ba–O": 2.87}, "neighbours": {"Ba": "12 O (8 at 2.87 and 4 at 2.95 Å) [BaO₁₂ cuboctahedron]", "Ta": "5 O (1 at 2.08 and 4 at 2.09 Å) and 4 Nb at 2.91 Å [TaO₅ square pyramid]", "Nb": "4 O (2 at 2.09 and 2 at 2.14 Å), 4 Ta at 2.91 Å and 4 Nb at 2.95 Å", "O1": "4 Nb at 2.09 Å", "O2": "2 Ta at 2.08 Å (180° apart) and 4 Ba at 2.95 Å", "O3": "2 Ta at 2.09 Å, 1 Nb at 2.14 Å and 2 Ba at 2.87 Å"}, "shortest_distances_of_other_pairs_Å": {"Ba–Ta": 3.62}, "lowest_mixture_of_other_formulas": [{"formula": "BaTa2O6", "space_group": "Pbam", "share_of_atoms": 0.818, "formation_energy_eV_per_atom": -3.283, "structure_is_by_analogy": true}, {"formula": "Nb", "share_of_atoms": 0.182}], "energy_above_that_mixture_meV_per_atom": 10}, "notes_on_the_results": {"notes": ["Through its 12 O, Ba shares faces with 4 Ba and 8 Ta, and corners with 4 Ba and 8 Nb. Through its 5 O, Ta shares faces with 4 Ba, and corners with 5 Ta (Ta–O–Ta 174 to 180°) and 4 Nb. Through its 4 O, Nb shares corners with 4 Ba, 4 Ta and 6 Nb (Nb–O–Nb 90 to 180°).", "No lower state came from starting with parallel or opposed spins."]}, "run_times": {"relaxation_and_ground_state": ["The learned potential PET-MAD, first guess at the structure, which DFT may not use (11 atoms): 16 s on 4 vCPUs (AMD EPYC).", "r²SCAN single point, 9 runs: from 5 s (11 atoms, 128 k-points, light settings) to 34 s (11 atoms, 576 k-points) on 4 vCPUs, summing to 2.2 min.", "r²SCAN single point (22 atoms, 64 k-points, spin-polarised, light settings): 14 s on 16 vCPUs (Intel Xeon).", "r²SCAN relaxation (11 atoms, 294 k-points, 4 steps): 6 s on 16 vCPUs (AMD EPYC).", "r²SCAN relaxation (11 atoms, 576 k-points, 4 steps): 13 s on 4 vCPUs (AMD EPYC 9R45).", "r²SCAN single point with band energies (11 atoms, 294 k-points, bands at 160 k-points): 19 s on 4 vCPUs (Intel Xeon 6975P-C).", "r²SCAN single point with density of states (11 atoms, 128 k-points, 1,024-point k-mesh for the density of states): 19 s on 4 vCPUs (Intel Xeon).", "r²SCAN+SOC single point with density of states (11 atoms, 128 k-points, 1,024-point k-mesh for the density of states): 3 s on one H100 GPU.", "Together these used 19 vCPU-minutes and 3 s of an H100."]}}